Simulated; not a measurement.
{"formula": "Hf3Zr3IrBi2", "space_group": "P-62m", "property": "Bader charges", "method": {"name": "r²SCAN, with Bader's analysis of the density", "program": "our DFT code", "known_error": "In our tests on over 100 crystals, our DFT code's and VASP's mean charges of an element differed by 0.01 e in the median, and by about 0.3 e at most, in perchlorates, where our DFT code's match a calculation with all the electrons."}, "notes": ["A Bader charge is not an oxidation state: in a salt it's usually smaller, and in an alloy it also counts how the atoms share the space.", "Our own script averages the atoms' charges, and gives any maximum of the density on a bond between two like atoms of a non-metal or metalloid to those atoms.", "Electrons between the atoms, as in an electride, count as an atom's unless the density has a maximum there.", "The values leave out spin–orbit coupling."], "values": {"mean_charges_e": {"Hf": 1.09, "Zr": 1.03, "Ir": -2.95, "Bi": -1.7}, "mean_basin_volumes_Å3": {"Hf": 17.7, "Zr": 18.3, "Ir": 28.7, "Bi": 31.8}}, "structure": {"cell": {"a": 7.927, "c": 3.685}, "sites": [["Hf", "3f", 0.2427, 0, 0], ["Zr", "3g", 0.6021, 0, 0.5], ["Ir", "1b", 0, 0, 0.5], ["Bi", "2c", "1/3", "2/3", 0]], "relaxed_in": "r²SCAN", "starting_structure": "a calculated one from the Open Quantum Materials Database"}, "ground_state": {"method": "r²SCAN", "program": "our DFT code", "energy_above_hull_meV_per_atom": 0, "magnetic_order": "none"}, "run_times": {"this_property": ["Our DFT code, r²SCAN single point with Bader charges (9 atoms, 686 k-points): 51 s on 4 vCPUs (AMD EPYC)."]}}